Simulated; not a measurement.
{"formula": "LaYTe3", "space_group": "Cmcm", "property": "point defect", "of": {"defect": "Y on La's site"}, "method": {"name": "r²SCAN+rVV10 supercell at one k-point, searched from several starting structures in PBEsol, corrected for its size, and set against HSE06's band edges", "program": "VASP 6.6.1, with our DFT code for the band edges and the permittivity, and pydefect 0.10.1 for the correction"}, "notes": ["Charges from +2 to −2 were calculated, in a supercell of 50 atoms whose images lie 10.9 Å apart. There, at one mean-value k-point, away from Γ, VASP relaxed 15 defect structures with PBEsol, and then, with r²SCAN+rVV10, the best at each charge that the defect held. A relaxation stops, often at its first step in the second functional, once it is predicted to gain under 4 meV more in the first or 8 meV in the second, and that gain is counted. One that runs out of steps may have up to 50 meV left. The size correction (after Kumagai and Oba) uses a static permittivity of 17 to 20 by axis.", "An electron that might trap itself beside it wasn't sought. Only the nearest neighbours are listed, so longer bonds may be left out.", "The remaining notes are on the crystal's structure and ground state.", "With spin–orbit coupling a gap in r²SCAN+rVV10 is usually too narrow, so it needn't be nearer the real one than the gap without."], "caution": "Some of these results are doubtful; see the notes after them.", "values": {"host_band_gap_eV": 0.57, "stable_charges": [0], "transition_levels": [], "formation_energy_with_fermi_level_at_valence_band_top_eV": {"0": 0.28}, "formation_energy_with_fermi_level_in_mid_gap_eV": 0.28, "growth_for_these_energies": {"favours_the_defect": "most", "chemical_potentials_from_elements_at_0_K_eV": {"Y": -1.62, "La": -2.13}, "in_equilibrium_with": ["solid Y₂Te₃ from the Materials Project", "solid La₃YTe₆ (structure by analogy)"]}}, "structure": {"cell": {"a": 4.362, "b": 14.216, "c": 10.85}, "sites": [["La", "4c", 0, 0.25, 0.25], ["Y", "4a", 0, 0, 0], ["Te", "4c", 0, 0.9134, 0.25], ["Te", "8f", 0, 0.3549, 0.562]], "relaxed_in": "r²SCAN+rVV10", "starting_structure": "a calculated one from the Alexandria database"}, "ground_state": {"method": "r²SCAN+rVV10", "program": "our DFT code", "energy_above_hull_meV_per_atom": 5, "magnetic_order": "none"}, "notes_on_the_results": {"notes": ["Aligned by the mean electrostatic potential, HSE06's valence-band top lies 0.19 eV below r²SCAN+rVV10's, and its conduction-band bottom 0.07 eV above r²SCAN+rVV10's, whose gap is 0.31 eV with the supercell's settings. These values leave out spin–orbit coupling, which narrows the ground state's gap by 0.17 eV. Unless it is said below, a deep level stays put while those edges move, so its depth changes by that edge's shift.", "The defect is neutral at every Fermi level, with no level in the gap.", "At a charge of 0, it has 8 Te at 3.08 to 3.74 Å, where La had 8 Te at 3.19 to 3.70 Å.", "These energies put the crystal 5 meV per atom above its competing phases of other formulas, which is within the functional's error, so it is taken as level with them, which narrows the chemical potentials' range or fixes them.", "Much of the conduction-band bottom lies on La, whose 4f levels r²SCAN+rVV10 misplaces, so the defect's levels are less sure than usual.", "The remaining notes are on the crystal's structure and ground state.", "In r²SCAN+rVV10, a gap as narrow as this crystal's is often half the real one, or less."], "on_the_method": {"known_error": "This sort of defect wasn't checked systematically, but donors' levels deeper than 0.1 eV were 0.4 eV from measured ones on average, and anion vacancies' 0.6 eV; formation energies were 0.5 eV off for Schottky and Frenkel pairs, nearly all in halides, and a like calculation of neutral oxygen vacancies was 0.8 eV off."}}, "run_times": {"this_property": ["Our DFT code, r²SCAN single point, 2 runs (10 atoms): 12 s (48 k-points) and 18 s (108 k-points) on 4 vCPUs (AMD EPYC).", "Our DFT code, r²SCAN single point with band energies (10 atoms, 80 k-points, bands at 102 k-points): 14 s on 16 vCPUs (AMD EPYC).", "Our DFT code, r²SCAN single point with band energies (10 atoms, 80 k-points, bands at 19 k-points): 16 s on 4 vCPUs (AMD EPYC).", "Our DFT code, HSE06 single point with band energies (10 atoms, 48 k-points, bands at 1 k-point): 4.0 min on 16 vCPUs (AMD EPYC).", "Our DFT code, r²SCAN single point with band energies (10 atoms, 81 k-points, bands at 4 k-points): 12 s on 4 vCPUs (AMD EPYC).", "Our DFT code, r²SCAN DFPT Γ-point phonons, permittivity and Born charges with their ground state (10 atoms, 108 k-points, further k-points of its own for the field's response): 1.9 min on 16 vCPUs (AMD EPYC).", "pydefect, finite-size charge corrections, 12 runs: 2 to 3 s each on 4 vCPUs (AMD EPYC), summing to 33 s.", "Its runs, timed or not, include those on the perfect crystal, and any on an element, but not those behind its hull of competing phases."]}}